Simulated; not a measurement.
{"step": "HfCl* + H* → Hf* + HCl*", "face": "HfSi(210)", "about": "Part of a network of reactions for the thermal atomic layer deposition of HfSi on itself. The slab was cut from the crystal at rev-vdW-DF2's lattice (a = 6.878, b = 3.778, c = 5.234 Å), and is 6.0 Å thick, with its lowest 42% of atoms held and Si outermost. In rev-vdW-DF2 it had the lowest surface energy of 39 endings of 9 low-index faces that aren't polar, each in its smallest cell, at chemical potentials midway between those of the film's equilibria with its two neighbouring solids. In rev-vdW-DF2's tests of this slab with Cl, CO and an adatom, a finer k-mesh than the energies' moved an energy of adsorption by up to 0.004 eV (0.2%), a wider cell (where the site was the same) by 0.009 eV (0.5%), and more held layers by 0.07 eV (4.1%), where the percentages are of those energies' mean size.", "method": "Plane-wave PAW DFT in our DFT code. rev-vdW-DF2 made the structures and vibrations, from starts that learned potentials proposed, and r²SCAN+rVV10, optB88-vdW and RPBE are single points on those structures. optB88-vdW is close kin to rev-vdW-DF2, so their agreement shows little, and RPBE has no dispersion, so it binds large fragments too weakly. A star marks what is adsorbed. Each fragment is alone in its cell on a clean face, where a film that grows is crowded and rough. Energies are electronic, with no zero-point energy unless they say so. The slab is Hf24Si24, with its lowest 20 atoms held, in a cell of 1.07 nm² by 22.5 Å, with a dipole correction. Its k-mesh is 2×2 shifted for structures and 3×3 for energies, which are extrapolated from a Gaussian smearing of 0.2 eV. Each energy had a search for lower electronic states. rev-vdW-DF2's also tested for a magnet, and the other methods have spin only where it found one. Wavenumbers are with the slab held still, so by the reduced mass the stretch of a bond to one of its atoms is too low, by up to about half where that atom is much the lighter. Reactants and products are each at their lowest found, and apart, from runs that aren't among those timed here. Atoms count as bonded within 1.22 times the sum of their covalent radii plus 0.1 Å, and hollows of different stacking aren't told apart.", "search": "The learned potential PET-MAD began 18 scans and 40 guesses with the bonds half made, and refined the lowest, which it also tried at 24 other places. Another learned potential climbed from 32 copies of the lowest tops. DFT tried 2 of the lowest paths, and a lower one may exist. Moves between sites and conformers are taken to be faster than the step. One calculator jumped between all these structures, which is the likely cause of any warning on its trajectory's energy.", "known_errors": ["Against 15 barriers of small molecules on Ru, Rh, Ir and NiAl, derived from measurements (three are those of functionals that match molecular beams, one of them RPBE), the mean absolute error was 0.41 eV (46% of the mean size) in rev-vdW-DF2, 0.50 (55%) in r²SCAN+rVV10, 0.35 (39%) in optB88-vdW and 0.16 (18%) in RPBE. On average rev-vdW-DF2 put the 7 from the gas 0.56 eV (77%) too low, the 5 splittings on the surface 0.29 eV (31%) too low and the 3 recombinations 0.28 eV (22%) too high. In rev-vdW-DF2, 29 differences between them of over 0.2 eV (0.87 on average) were 58% off, and 86% had the right sign. So rev-vdW-DF2 missed our pass mark (0.2 eV and 25%, with differences under 50% off and 85% right in sign). RPBE met it. Trends between faces are barely tested. No measured case had a halogen, a precursor or a large ligand, or was on Mo or a silicide.", "In all 26 whole reactions that were checked against tabulated enthalpies (of metal halides, carbonyls and RuO₄), all four methods put the way from the gaseous precursor to the film too far uphill, by a mean 1.6 to 1.9 eV a molecule (47% to 57% of the mean size). Their spread doesn't show this error, and how it's shared among the steps is unknown.", "A random 162 steps were searched again on PET-MAD alone, about three times as hard and from another seed. In rev-vdW-DF2 its top was over 0.1 eV lower (about 14% of a typical barrier) in 24, and that much higher in 11. Only 10 of the lower ones were converged saddles that lead to the products, and those were at most 0.5 eV lower.", "As a test of the program alone, VASP made r²SCAN+rVV10 single points on the same structures for 1099 steps of smaller fragments without spin. Its barriers differed from our DFT code's by a mean 0.004 eV (0.6% of their mean size), and by at most 0.03."], "outcome": "On the lowest proposed path DFT found no saddle, and its products relaxed straight back to the reactants. The path may rise further, so the barrier is a lower bound for it. The top is no stationary point: DFT relaxed it with its reacting coordinates held where PET-MAD's path was highest, and with springs on any other bond within the adsorbate that was about to part.", "top_above_the_reactants_eV": {"rev-vdW-DF2": 2.59, "r²SCAN+rVV10": 2.82, "optB88-vdW": 2.62, "RPBE": 2.45, "range": "0.37 eV, 14% of their mean size (0.23 eV without RPBE)"}, "rates": {"about": "By transition-state theory, at kT/h over the highest in free energy of the top and the two sides, with no tunnelling, diffusion or count of equivalent paths. Where two fragments meet, a constant is per site, and is to be multiplied by both coverages. The adsorbate's atoms vibrate harmonically on a rigid slab, with imaginary modes and those under 50 cm⁻¹ raised to that, which understates the entropy of what is loosely bound.", "°C": [200, 300, 400], "forward": {"rev-vdW-DF2_zero_point_change_to_the_top_eV": -0.03, "rev-vdW-DF2_prefactor_over_the_top_at_300_°C_per_s": "1.2e+14", "log10_rate_constant_per_s": {"rev-vdW-DF2": [-13.2, -8.4, -5.0], "r²SCAN+rVV10": [-15.7, -10.4, -6.7], "optB88-vdW": [-13.6, -8.7, -5.2], "RPBE": [-11.7, -7.2, -3.9], "range": [4.0, 3.2, 2.8], "range_without_RPBE": [2.5, 2.0, 1.7]}}}, "in_rev-vdW-DF2": {"apart": {"HfCl*": "Hf to 4 Hf and 2 Si; Cl to 1 Hf", "H*": "H to 2 Hf", "Hf*": "Hf to 4 Hf and 2 Si"}, "along_the_path": {"before": {"eV_against_the_top_on_the_structures_mesh": -2.38, "parting_Hf1–Cl2_Å": 2.44, "forming_Cl2–H3_Å": 3.01, "bonded": "Hf to 4 Hf and 2 Si; Cl to 1 Hf; H to 2 Hf"}, "top": {"eV_against_the_top_on_the_structures_mesh": 0.0, "parting_Hf1–Cl2_Å": 4.0, "forming_Cl2–H3_Å": 1.33, "bonded": "Hf to 4 Hf and 2 Si; Cl to 1 Hf"}}, "at_the_top": {"bonds_to_the_slab_Å": {"Hf1–Si(s)": [2.48, 2.79], "Hf1–Hf(s)": [3.05, 3.1, 3.21, 3.63], "Cl2–Hf(s)": [3.1]}, "own_bonds_Å": {"Cl2–H3": 1.33}, "bader_charge_e": 0.36, "bader_charges_e": {"Hf1": 0.48, "Cl2": -0.4, "H3": 0.28}, "work_function_eV": {"clean": 4.4, "with_it": 3.79}, "d_band_centre_of_the_bonded_atoms_when_clean_eV": 1.42, "largest_move_of_a_slab_atom_Å": 0.44, "wavenumbers_cm-1": "252i 47 54 62 76 85 146 266 2250", "structure_Å": "Hf1 0.00 0.00 1.33; Cl2 1.84 -3.35 2.50; H3 1.45 -4.29 1.64; Si(s) -0.27 -0.13 -1.14; Hf(s) -2.91 -0.06 -0.84; Hf(s) 2.13 1.07 -0.81; Hf(s) -0.78 2.39 -0.40; Hf(s) 1.55 -2.11 -0.33; Si(s) -1.18 -2.18 0.06"}}, "notes": ["HCl* has no energy, as it relaxed to Cl* + H*."], "doubts": ["Some of these results are doubtful; see the notes after them."], "notes_on_the_results": {"doubts": ["No minimum was found for HCl on this face, so the barrier leaves out the products. With HCl as a gas they lie 2.96 eV above the reactants in rev-vdW-DF2, and 0.38 eV above this top, so freeing it takes at least that much more."]}, "run_times": ["a search for a fragment's poses with the learned potential PET-MAD (50 atoms): 66 s on 16 vCPUs (Intel Xeon).", "a search for a step's saddles with the learned potential PET-MAD (51 atoms): 968 s on 16 vCPUs (Intel Xeon).", "rev-vdW-DF2 search for a saddle and its ends in our DFT code, with the learned potential PET-MAD choosing the steps, 2 runs (51 atoms): 783 to 889 s each on 16 vCPUs (Intel Xeon).", "rev-vdW-DF2 relaxation of a slab in our DFT code (48 atoms): 69 s on 16 vCPUs (Intel Xeon).", "rev-vdW-DF2 single point on a slab in our DFT code, with a search for lower electronic states, 3 runs (48 to 51 atoms): 25 to 248 s each on 16 vCPUs (AMD EPYC, Intel Xeon).", "r²SCAN+rVV10 single point on a slab in our DFT code, with a search for lower electronic states, 2 runs (48 to 51 atoms): 90 to 216 s each on 16 vCPUs (AMD EPYC, Intel Xeon).", "optB88-vdW single point on a slab in our DFT code, with a search for lower electronic states, 2 runs (48 to 51 atoms): 50 to 70 s each on 16 vCPUs (AMD EPYC, Intel Xeon).", "RPBE single point on a slab in our DFT code, with a search for lower electronic states, 2 runs (48 to 51 atoms): 24 to 146 s each on 16 vCPUs (AMD EPYC, Intel Xeon).", "searches for saddles and their ends with a learned potential, and not DFT (51 atoms): 37 s on one shared H100.", "rev-vdW-DF2 force constants of an adsorbate by finite differences in our DFT code (51 atoms): 550 s on 16 vCPUs (Intel Xeon)."]}